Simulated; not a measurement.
{"step": "SiHI3* → SiHI2* + I*", "face": "TaSi₂(10-12)", "about": "Part of a network of reactions for the thermal atomic layer deposition of TaSi2 on itself. The slab was cut from the crystal at rev-vdW-DF2's lattice (a = 4.800, c = 6.586 Å), and is 7.6 Å thick, with its lowest 52% of atoms held and Si outermost. In rev-vdW-DF2 it had the lowest surface energy of 24 endings of 6 low-index faces that aren't polar, each in its smallest cell, at chemical potentials midway between those of the film's equilibria with its two neighbouring solids. In rev-vdW-DF2's tests of this slab with Cl, CO and an adatom, a finer k-mesh than the energies' moved an energy of adsorption by up to 0.009 eV (0.6%), a wider cell (where the site was the same) by 0.01 eV (0.7%), and more held layers by 0.06 eV (3.8%), where the percentages are of those energies' mean size.", "method": "Plane-wave PAW DFT in our DFT code. rev-vdW-DF2 made the structures and vibrations, from starts that learned potentials proposed, and r²SCAN+rVV10, optB88-vdW and RPBE are single points on those structures. optB88-vdW is close kin to rev-vdW-DF2, so their agreement shows little, and RPBE has no dispersion, so it binds large fragments too weakly. A star marks what is adsorbed. Each fragment is alone in its cell on a clean face, where a film that grows is crowded and rough. Energies are electronic, with no zero-point energy unless they say so. The slab is Ta27Si60, with its lowest 45 atoms held, in a cell of 1.53 nm² by 25 Å, with a dipole correction. Its k-mesh is 2×2 shifted for structures and 3×3 shifted for energies, which are extrapolated from a Gaussian smearing of 0.2 eV. Each energy had a search for lower electronic states. rev-vdW-DF2's also tested for a magnet, and the other methods have spin only where it found one. Wavenumbers are with the slab held still, so by the reduced mass the stretch of a bond to one of its atoms is too low, by up to about half where that atom is much the lighter. Reactants and products are each at their lowest found, and apart, from runs that aren't among those timed here. For a metal complex that any cycle doses, a whole silane, H2, O2, O3 and N2O, that is only among the forms in which it lands from the gas. Free molecules and solids were relaxed in rev-vdW-DF2 too, in cells and meshes of their own, and each method has one cutoff for them and the slab. Atoms count as bonded within 1.22 times the sum of their covalent radii plus 0.1 Å, and hollows of different stacking aren't told apart.", "search": "The learned potential PET-MAD began 18 scans and 40 guesses with the bonds half made, and refined the lowest, which it also tried at 24 other places. Another learned potential climbed from 32 copies of the lowest tops. DFT tried 4 of the lowest paths, and a lower one may exist. Moves between sites and conformers are taken to be faster than the step. One calculator jumped between all these structures, which is the likely cause of any warning on its trajectory's energy.", "known_errors": ["Against 15 barriers of small molecules on Ru, Rh, Ir and NiAl, derived from measurements (three are those of functionals that match molecular beams, one of them RPBE), the mean absolute error was 0.41 eV (46% of the mean size) in rev-vdW-DF2, 0.50 (55%) in r²SCAN+rVV10, 0.35 (39%) in optB88-vdW and 0.16 (18%) in RPBE. On average rev-vdW-DF2 put the 7 from the gas 0.56 eV (77%) too low, the 5 splittings on the surface 0.29 eV (31%) too low and the 3 recombinations 0.28 eV (22%) too high. In rev-vdW-DF2, 29 differences between them of over 0.2 eV (0.87 on average) were 58% off, and 86% had the right sign. So rev-vdW-DF2 missed our pass mark (0.2 eV and 25%, with differences under 50% off and 85% right in sign). RPBE met it. Trends between faces are barely tested. No measured case had a halogen, a precursor or a large ligand, or was on Mo or a silicide.", "A random 162 steps were searched again on PET-MAD alone, about three times as hard and from another seed. In rev-vdW-DF2 its top was over 0.1 eV lower (about 14% of a typical barrier) in 24, and that much higher in 11. Only 10 of the lower ones were converged saddles that lead to the products, and those were at most 0.5 eV lower.", "As a test of the program alone, VASP made r²SCAN+rVV10 single points on the same structures for 1099 steps of smaller fragments without spin. Its barriers differed from our DFT code's by a mean 0.004 eV (0.6% of their mean size), and by at most 0.03."], "outcome": "The top is a saddle that was converged on DFT's forces, with a negative curvature along its mode. DFT relaxations from its two sides gave the structures before and after it. Those could stop at 0.05 eV/Å, so either may be a shelf and no true minimum.", "top_above_the_reactants_eV": {"rev-vdW-DF2": 0.17, "r²SCAN+rVV10": 0.21, "optB88-vdW": 0.22, "RPBE": 0.25, "range": "0.08 eV, 38% of their mean size (0.05 eV without RPBE)"}, "top_above_the_free_molecule_eV": {"rev-vdW-DF2": -0.51, "r²SCAN+rVV10": -0.43, "optB88-vdW": -0.55, "RPBE": 0.6, "range": "1.15 eV, 220% of their mean size (0.12 eV without RPBE)", "signs": "differ, but only by RPBE's"}, "reaction_energy_eV": {"rev-vdW-DF2": -1.55, "r²SCAN+rVV10": -1.58, "optB88-vdW": -1.42, "RPBE": -1.01, "range": "0.57 eV, 41% of their mean size (0.16 eV without RPBE)", "signs": "agree"}, "rates": {"about": "By transition-state theory, at kT/h over the highest in free energy of the top and the two sides, with no tunnelling, diffusion or count of equivalent paths. Where two fragments meet, a constant is per site, and is to be multiplied by both coverages. The adsorbate's atoms vibrate harmonically on a rigid slab, with imaginary modes and those under 50 cm⁻¹ raised to that, which understates the entropy of what is loosely bound.", "°C": [200, 300, 400], "forward": {"rev-vdW-DF2_zero_point_change_to_the_top_eV": 0.0, "rev-vdW-DF2_prefactor_over_the_top_at_300_°C_per_s": "2.3e+12", "log10_rate_constant_per_s": {"rev-vdW-DF2": [10.5, 10.8, 11.1], "r²SCAN+rVV10": [10.1, 10.5, 10.8], "optB88-vdW": [9.9, 10.4, 10.7], "RPBE": [9.7, 10.1, 10.5], "range": [0.8, 0.7, 0.6], "range_without_RPBE": [0.6, 0.4, 0.4]}}, "backward": {"rev-vdW-DF2_zero_point_change_to_the_top_eV": -0.01, "rev-vdW-DF2_prefactor_over_the_top_at_300_°C_per_s": "4.2e+12", "log10_rate_constant_per_s": {"rev-vdW-DF2": [-5.7, -2.5, -0.2], "r²SCAN+rVV10": [-6.4, -3.1, -0.7], "optB88-vdW": [-4.8, -1.8, 0.4], "RPBE": [-0.8, 1.6, 3.2], "range": [5.6, 4.7, 3.9], "range_without_RPBE": [1.6, 1.3, 1.1]}}, "from_the_gas": {"about": "Of an ideal gas that is trapped at every collision, and then either leaves or takes this step, on 15 sites a nm².", "collisions_per_site_and_s_at_10_Pa": [4000.0, 3600.0, 3300.0], "log10_chance_per_collision": {"rev-vdW-DF2": [-0.3, -0.8, -1.2], "r²SCAN+rVV10": [-0.8, -1.4, -1.8], "optB88-vdW": [-0.1, -0.5, -0.9], "RPBE": [-11.7, -10.4, -9.5], "range": [11.6, 9.9, 8.6], "range_without_RPBE": [0.7, 0.9, 0.9]}}}, "in_rev-vdW-DF2": {"apart": {"SiHI3*": "no bond to the slab", "I*": "I to 1 Si and 2 Ta", "SiHI2*": "Si to 1 Ta; I to 1 Si and 1 Ta"}, "along_the_path": {"before": {"eV_against_the_top_on_the_structures_mesh": -0.05, "parting_Si2–I4_Å": 2.56, "bonded": "I to 1 Ta"}, "top": {"eV_against_the_top_on_the_structures_mesh": 0.0, "parting_Si2–I4_Å": 2.68, "bonded": "I to 1 Si and 1 Ta"}, "after": {"eV_against_the_top_on_the_structures_mesh": -1.65, "parting_Si2–I4_Å": 4.71, "bonded": "Si to 1 Si and 1 Ta; H to 1 Ta; I to 1 Si and 1 Ta"}}, "at_the_top": {"bonds_to_the_slab_Å": {"I4–Ta(s)": [2.94], "I4–Si(s)": [3.07]}, "own_bonds_Å": {"I1–Si2": 2.48, "Si2–H3": 1.5, "Si2–I4": 2.68, "Si2–I5": 2.49}, "bader_charge_e": -0.18, "bader_charges_e": {"I1": -0.43, "Si2": 1.57, "H3": -0.6, "I4": -0.28, "I5": -0.45}, "work_function_eV": {"clean": 4.94, "with_it": 5.0}, "d_band_centre_of_the_bonded_atoms_when_clean_eV": 0.61, "largest_move_of_a_slab_atom_Å": 0.15, "wavenumbers_cm-1": "42i 11 19 22 47 50 63 85 104 186 290 336 561 652 2075", "structure_Å": "I1 0.00 0.00 2.89; Si2 2.46 -0.33 2.77; H3 2.82 -1.72 2.36; I4 4.11 1.46 1.64; I5 3.28 -0.10 5.11; Ta(s) 4.59 0.69 -1.16; Si(s) 5.52 3.23 -0.44"}}, "notes": ["SiHI3* is taken as it lands from the gas, with no full bond from its Si to the slab. A form with one may be much lower, and may be the one in which it lands on another face.", "In RPBE the reactant lies above the free molecule at this structure, so that method's rates here mean little."], "notes_on_the_results": {"doubts": ["I* moves an atom of the slab by 1.39 Å, so it doesn't simply lie on the face as that was cut."]}, "run_times": ["a search for a fragment's poses with the learned potential PET-MAD (92 atoms): 1,065 s on 16 vCPUs (AMD EPYC).", "a search for a step's saddles with the learned potential PET-MAD (92 atoms): 2,025 s on 16 vCPUs (AMD EPYC).", "rev-vdW-DF2 search for a saddle and its ends in our DFT code, with the learned potential PET-MAD choosing the steps, 2 runs (92 atoms): 833 to 2,409 s each on 16 vCPUs (AMD EPYC, Intel Xeon).", "rev-vdW-DF2 relaxation of a slab in our DFT code (87 atoms): 36 s on 16 vCPUs (AMD EPYC).", "rev-vdW-DF2 single point on a slab in our DFT code, with a search for lower electronic states, 3 runs (87 to 92 atoms): 24 to 422 s each on 16 vCPUs (AMD EPYC).", "r²SCAN+rVV10 single point on a slab in our DFT code, with a search for lower electronic states, 2 runs (87 to 92 atoms): 135 to 282 s each on 16 vCPUs (AMD EPYC).", "optB88-vdW single point on a slab in our DFT code, with a search for lower electronic states, 2 runs (87 to 92 atoms): 43 to 122 s each on 16 vCPUs (AMD EPYC).", "RPBE single point on a slab in our DFT code, with a search for lower electronic states, 2 runs (87 to 92 atoms): 48 to 108 s each on 16 vCPUs (AMD EPYC).", "searches for saddles and their ends with a learned potential, and not DFT (92 atoms): 7 s on one shared H100.", "rev-vdW-DF2 force constants of an adsorbate by finite differences in our DFT code (92 atoms): 873 s on 16 vCPUs (AMD EPYC)."]}